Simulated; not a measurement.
{"formula": "ZnTi2(PO4)3", "space_group": "R-3c", "property": "orbital make-up of the electronic states", "method": {"name": "r²SCAN+U (U = 1.4 eV on Ti), with Löwdin's projections of the states", "program": "our DFT code", "known_error": "In our tests on eleven compounds of Cr to Ni, VASP's U, which acts on other orbitals than our DFT code's, gave the d states 1 to 9 points more of the valence edge, in one made the lowest empty state another band's, and moved the d states' centre up by up to 0.4 eV and the anion's p down by up to 0.6 in the five where those were compared, while another choice of orbitals often changes a share by 10 to 60% of itself."}, "notes": ["Our DFT code projects the states on free atoms' orbitals, made orthogonal by Löwdin's method, and our own script averages over energy, so counts and shares are approximate.", "A shell's centre is the mean energy of the middle 80% of its filled states, over all its element's atoms, and its marks are the means around their 10% and 90% points. Its count includes its share of the bonds, so a formally empty shell has one too.", "What a shell has below the lowest energy that is counted, as in the 2s bands of N, O and F, is left out, so its count can be short.", "In our tests against measurement (in arXiv:1505.05245 and arXiv:2007.11150), r²SCAN put the d states of Zn and Cd 1.6 to 3.2 eV too high.", "Energies are from the valence-band top, and states are counted down to −12 eV, or −17 for Zn 3d. A shell may have gaps between its marks, so its centre is a mean and needn't be a level. Weight in a distant band can pull a mark far out, and the centre too.", "The U lowers the filled states of the shell that it acts on and raises the empty ones, so these figures depend on its size.", "The shares of the highest filled and the lowest empty state are means over any states that are degenerate with them. Those within 0.3 eV can differ, since a flatter band nearby can outweigh that state.", "The rest of the states lies in shells that aren't named, such as most elements' outer s, or in no orbital, as between the atoms. Most metals' empty p shells aren't projected on, so their neighbours' counts and shares take in part of that weight.", "The remaining notes are on the crystal's structure and ground state.", "r²SCAN+U can choose the wrong magnetic order, or give one to a crystal that really has none.", "A U can give moments to a compound with one d electron that really has none, as it does the metal SrVO₃, and VO₂, whose ions really pair."], "caution": "The crystal's structure or ground state is in some doubt; see the notes after the results.", "values": {"filled_shells": {"Zn 3d": {"electrons_per_atom": 10.0, "centre_eV": -7.21, "lower_mark_eV": -8.4, "upper_mark_eV": -5.7}, "Ti 3d": {"electrons_per_atom": 2.0, "centre_eV": -5.23, "lower_mark_eV": -9.4, "upper_mark_eV": -0.1}, "P 3p": {"electrons_per_atom": 1.0, "centre_eV": -7.97, "lower_mark_eV": -9.1, "upper_mark_eV": -5.3}, "O 2p": {"electrons_per_atom": 5.0, "centre_eV": -5.72, "lower_mark_eV": -9.3, "upper_mark_eV": -3.4}}, "shares_within_0.3_eV_of_the_valence_band_top_percent": {"Ti 3d": 86, "O 2p": 7, "P 3p": 2, "the rest": 5}, "shares_within_0.3_eV_of_the_conduction_band_bottom_percent": {"Ti 3d": 81, "O 2p": 15, "the rest": 4}, "shares_of_the_highest_filled_state_percent": {"Ti 3d": 86, "O 2p": 9, "P 3p": 2, "the rest": 4}, "shares_of_the_lowest_empty_state_percent": {"Ti 3d": 82, "O 2p": 14, "the rest": 4}, "other_spins_edge_below_the_valence_band_top_eV": 2.77, "other_spins_edge_above_the_conduction_band_bottom_eV": 1.21, "top_and_bottom_have_opposite_spins": false}, "structure": {"cell": {"a": 8.599, "c": 20.546}, "sites": [["Zn", "6b", 0, 0, 0], ["Ti", "12c", 0, 0, 0.144], ["P", "18e", 0.2959, 0, 0.25], ["O", "36f", 0.0079, 0.1982, 0.3107], ["O", "36f", 0.0167, 0.1826, 0.9246]], "relaxed_in": "r²SCAN+U (U = 1.4 eV on Ti)", "starting_structure": "a calculated one from the Materials Project"}, "ground_state": {"method": "r²SCAN+U", "program": "our DFT code", "energy_above_hull_meV_per_atom": 17, "magnetic_order": "ferromagnetic", "kind_of_order_is_decided_in_this_method": false}, "notes_on_the_results": {"notes": ["The remaining notes are on the crystal's structure and ground state.", "The magnetic order is undecided, since the lowest states are too close to rank with confidence.", "The gap depends on the order: in r²SCAN+U and on the same k-points, another state, with opposed spins and no net moment, has a gap that is 0.05 eV wider.", "The electrons with a U may settle in several states, and this is the lowest that a search found in this cell."]}, "run_times": {"this_property": ["Our DFT code, r²SCAN+U single point with density of states (36 atoms, 4×4×4 k-mesh, 8×8×8 k-mesh for the density of states, spin-polarised): 89 s on 16 vCPUs (AMD EPYC)."]}}